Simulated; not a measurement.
{"formula": "CuBeGaSe3", "space_group": "Cm", "property": "surface energy and band edges", "of": {"face": "(1 1 2)", "terminations": ["CuBeGaSe3, with CuBeGaSe3 at 1.93 Å beneath it as cut", "CuBeGaSe3, with CuBeGaSe3 at 1.93 Å beneath it as cut"]}, "method": {"name": "r²SCAN on a slab", "program": "dft"}, "notes": ["The slab's two sides end in the same planes, but their atoms may lie differently, so its energy and stress are their means, and any pair of numbers has one for each.", "The slab is bare and stoichiometric. A learned potential (PET-OMat) chose its cut.", "The remaining notes are on the crystal's structure and ground state.", "r²SCAN puts Cu's and Ag's filled d levels too high, so such a compound's gap is typically 0.6 to 1.1 eV too narrow, and can close."], "caution": "Some of these results are doubtful; see the notes after them.", "structure": {"cell": {"a": 12.736, "b": 3.841, "c": 5.482, "beta": 115.42}, "sites": [["Cu", "2a", 0, 0, 0], ["Be", "2a", 0.3395, 0, 0.3417], ["Ga", "2a", 0.6694, 0, 0.6829], ["Se", "2a", 0.1771, 0, 0.4139], ["Se", "2a", 0.4933, 0, 0.7338], ["Se", "2a", 0.8373, 0, 0.1153]], "relaxed_in": "r²SCAN", "starting_structure": "a calculated one, made by putting other elements into a structure from the Materials Project or the Crystallography Open Database and relaxing it with the learned potential PET-OMat", "slab": {"atoms": 54, "thickness_A": 17.4, "surface_cell": {"a": 6.65, "b": 9.44, "gamma": 89.8}}}, "values": {"mean_surface_energy_J_per_m2": null, "ionisation_energy_eV": null, "electron_affinity_eV": null}, "ground_state": {"method": "r²SCAN", "program": "dft", "energy_above_hull_meV_per_atom": 27, "magnetic_order": "none"}, "notes_on_the_results": {"notes": ["As cut, the slab has an electric field inside, from a polar cut or from charge that passes between its sides, and it wasn't relaxed. Another termination of this face needn't have one. Such a field tilts a slab's levels, and makes its energy depend on its thickness. So its figures are unreliable, and none is given as a value.", "The cut breaks 3.2 Be–Se (2.20 to 2.28 Å), 3.2 Cu–Se (2.39 to 2.42 Å) and 3.2 Ga–Se (2.42 to 2.45 Å) bonds per nm², for the two new faces together."], "on_the_method": {"known_error": "None applies, since it gives no value."}}, "run_times": {"this_property": ["The learned potential PET-OMat, first guess at the structure, which DFT may not use (6 atoms): 12 s on 4 vCPUs (AMD EPYC).", "The learned potential PET-OMat, screening and relaxations of candidate slabs, 5 runs (at most 128 atoms): from 26 s (1 face) to 3.9 min (15 faces) on 16 vCPUs, summing to 6.4 min.", "r²SCAN relaxation in a fixed cell, 4 runs (6 k-points, cell with vacuum): from 27 s (36 atoms, 5 steps) to 69 s (54 atoms, 6 steps) on 16 vCPUs (AMD EPYC), summing to 3.1 min.", "r²SCAN single point, 11 runs: from 11 s (6 atoms, 104 k-points) to 65 s (36 atoms, 8 k-points, cell with vacuum) on 4 vCPUs (AMD EPYC), summing to 5.5 min.", "r²SCAN single point, 18 runs: from 29 s (30 atoms, 36 k-points, cell with vacuum) to 5.1 min (60 atoms, 72 k-points, cell with vacuum) on 16 vCPUs (AMD EPYC), summing to 29 min.", "r²SCAN single point with band energies, 2 runs (54 atoms, cell with vacuum): 97 s (12 k-points, bands at 17 k-points) and 2.8 min (8 k-points, bands at 22 k-points) on 16 vCPUs (AMD EPYC).", "r²SCAN single point with band energies, 2 runs (6 atoms, bands at 1 k-point): 12 s (72 k-points) and 13 s (135 k-points) on 4 vCPUs (AMD EPYC).", "HSE06 single point with band energies (6 atoms, 135 k-points, bands at 4 k-points): 23 s on 16 vCPUs (AMD EPYC).", "HSE06 single point, 2 runs (36 atoms, cell with vacuum): 14 min (6 k-points) and 26 min (4 k-points) on 16 vCPUs (AMD EPYC).", "Together these used 23 vCPU-hours.", "These runs were for 7 cuts of its faces together."]}}